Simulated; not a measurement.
{"formula": "ScMg2Au", "space_group": "F-43m", "property": "orbital make-up of the electronic states", "method": {"name": "r²SCAN, with Löwdin's projections of the states", "program": "our DFT code", "known_error": "In our tests on 61 crystals, our DFT code and VASP agreed within 0.05 eV on a centre and 1 point on a share nine times in ten, but another choice of orbitals often changes a share by 10 to 60% of itself, and typically moves a centre by 0.1 eV, or by 0.3 for an early metal's d and 0.7 for a metal's p."}, "notes": ["Our DFT code projects the states on free atoms' orbitals, made orthogonal by Löwdin's method, and our own script averages over energy, so counts and shares are approximate.", "A shell's centre is the mean energy of the middle 80% of its filled states, over all its element's atoms, and its marks are the means around their 10% and 90% points. Its count includes its share of the bonds, so a formally empty shell has one too.", "Energies are from the Fermi level, and states are counted down to −12 eV, or −17 for Sc 3d. A shell may have gaps between its marks, so its centre is a mean and needn't be a level. Weight in a distant band can pull a mark far out, and the centre too.", "Densities of states are of both spins, and are converged to about 5%, except beside narrow peaks and in dips. Those at the Fermi level are averaged over about 0.1 eV, so beside a steep edge they take in its tail.", "The rest of the states lies in shells that aren't named, such as most elements' outer s, or in no orbital, as between the atoms. Most metals' empty p shells aren't projected on, so their neighbours' counts and shares take in part of that weight.", "The d shell of Sc is wide enough to take in part of the neighbours' states, so its weight in the filled states and at the Fermi level can be too high.", "These states are calculated without spin–orbit coupling, which would split Au 5d."], "values": {"filled_shells": {"Sc 3d": {"electrons_per_atom": 2.3, "centre_eV": -1.46, "lower_mark_eV": -4.9, "upper_mark_eV": -0.1}, "Au 5d": {"electrons_per_atom": 9.6, "centre_eV": -4.94, "lower_mark_eV": -5.3, "upper_mark_eV": -4.5}}, "states_at_the_fermi_level_per_eV_per_atom": 0.42, "mean_states_per_eV_per_atom_in_ranges_from_the_fermi_level": {"−1.5 to 0 eV": 0.55, "−0.3 to 0 eV": 0.66, "0 to 0.3 eV": 0.22, "0 to 1.5 eV": 0.34}, "shares_at_the_fermi_level_percent": {"Sc 3d": 64, "Au 5d": 3, "the rest": 33}, "states_at_the_fermi_level_per_eV_per_atom_of_its_element": {"Sc 3d": 1.08, "Au 5d": 0.051}}, "structure": {"cell": {"a": 6.742}, "sites": [["Sc", "4a", 0, 0, 0], ["Mg", "4b", 0.5, 0.5, 0.5], ["Mg", "4c", 0.25, 0.25, 0.25], ["Au", "4d", 0.75, 0.75, 0.75]], "relaxed_in": "r²SCAN", "starting_structure": "a calculated one from the Open Quantum Materials Database"}, "ground_state": {"method": "r²SCAN", "program": "our DFT code", "energy_above_hull_meV_per_atom": 52, "magnetic_order": "none"}, "notes_on_the_results": {"notes": ["Within 1.5 eV of the Fermi level the density of states, per eV and atom and averaged over about 0.1 eV, is highest (0.70) at −0.20 eV. It stays above half of that from −1.43 to +0.08 eV. Within 1.5 eV of the Fermi level it is lowest (0.16) at +0.25 eV."]}, "run_times": {"this_property": ["Our DFT code, r²SCAN single point with density of states (4 atoms, 9×9×9 k-mesh, 17×17×17 k-mesh for the density of states): 15 s on 4 vCPUs (AMD EPYC)."]}}